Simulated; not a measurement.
{"formula": "Sc7Cu2Te2", "space_group": "Imm2", "property": "magnetic ground state among collinear orders", "method": {"name": "r²SCAN", "program": "dft", "known_error": "On metals with no moment on V to Ni or in an f shell in our tests, it told rightly whether a magnet has a net moment or is an antiferromagnet in 4 of 7, gave moments to 7 of 18 that have no magnetic order, and made weak magnets' moments several times too large. Its competing phases and elements may have used any of our builds. Put on one zero, their energies agreed within 0.13 meV per atom in nine of ten, but about one magnetic run in fifty ended in another state."}, "notes": ["The moments are spins alone, and a site's is that within a sphere whose radius is about 0.4 of its atom's shortest bond.", "A label such as Sc1 counts that element's sites, in the structure's order.", "The values with spin–orbit coupling rest on a further run, with no atom moved and the spins started along c. All the others leave it out.", "The polarisation is averaged over about 0.1 eV."], "caution": "Some of these results are doubtful; see the notes after them.", "values": {"magnetic_order": "ferromagnetic", "kind_of_order_is_decided_in_this_method": false, "net_moment_μB_per_formula_unit": 1.95, "magnetisation_T": 0.093, "site_moments_μB": {"Sc1": 0.11, "Sc2": 0.19, "Sc3": 0.14, "Sc4": 0.09}, "spin_polarisation_at_fermi_level_percent": 19, "with_spin_orbit": {"sizes_of_spin_moments_μB": {"Sc": {"from": 0.02, "to": 0.17}}, "net_spin_moment_μB_per_formula_unit": 1.42}, "without_it_on_the_same_k_points": {"sizes_of_spin_moments_μB": {"Sc": {"from": 0.02, "to": 0.17}}, "net_spin_moment_μB_per_formula_unit": 1.42}, "list_of_orders": [{"order": "parallel spins", "energy_meV_per_magnetic_atom": 0}, {"order": "spins opposed in half of the Sc3–Sc3 pairs at 5.22 Å (0.2 μB on only 1/5 of the Sc)", "energy_meV_per_magnetic_atom": 1.9}, {"order": "another order (0.2 μB on only 1/5 of the Sc)", "energy_meV_per_magnetic_atom": 3.2}, {"order": "no moments", "energy_meV_per_magnetic_atom": 7.0}]}, "structure": {"cell": {"a": 3.78, "b": 14.241, "c": 9.035}, "sites": [["Sc", "2a", 0, 0, 0], ["Sc", "4d", 0, 0.1314, 0.4133], ["Sc", "4d", 0, 0.3135, 0.6217], ["Sc", "4d", 0, 0.3546, 0.2652], ["Cu", "4d", 0, 0.2345, 0.9313], ["Te", "2a", 0, 0, 0.6639], ["Te", "2b", 0, 0.5, 0.7613]], "relaxed_in": "r²SCAN", "starting_structure": "a calculated one, made by putting other elements into a structure from the Materials Project or the Crystallography Open Database and relaxing it with the learned potential PET-OMat"}, "ground_state": {"method": "r²SCAN", "program": "dft", "energy_above_hull_meV_per_atom": 18}, "notes_on_the_results": {"notes": ["By their coarse meshes of k-points, the list's energies can be several meV off.", "The magnetic order is undecided, since the lowest states are too close to rank with confidence. One of them has opposed spins and no net moment, and the values are for another. The pairs that Te bridges at over 140° are Sc–Te–Sc at 5.62 Å (140°). DFT often gives a metal weak moments that the real one lacks, so this one's may not be real.", "No state is clearly lower than this one, of those found from nine collinear starts. The list's distances and energies, per magnetic atom, are from rougher runs with fewer k-points, on the structure relaxed from parallel spins. With the two compared states relaxed and with the full k-points, the best other state lies 1.1 meV per magnetic atom higher. One rougher run, whose opposed spins are slight within the atomic spheres, ended 4.0 meV per magnetic atom above parallel spins, and isn't counted among the other states. The atoms that count as magnetic here are 5/7 of the Sc.", "Its states at the Fermi level have no value with spin–orbit coupling, since the ground state and the further runs with it and without it don't all have the same net moment, which may or may not be the coupling's doing."]}}